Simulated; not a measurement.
{"formula": "C8H6O6Pb", "space_group": "P-1", "property": "lattice thermal conductivity", "of": {"temperature_K": 300}, "method": {"name": "the phonons' Boltzmann equation with three-phonon, four-phonon and isotope scattering, and wave-like tunnelling between branches, on forces from r²SCAN+rVV10", "program": "The DFT code, phono3py 4.13 and FourPhonon 1.3, with our own scripts for the force constants", "known_error": "Our test against measurement left out runs that failed such a check."}, "notes": ["Wavevectors q are in the reciprocal axes of the conventional cell.", "The vibrations are calculated without spin–orbit coupling, which can shift them with such heavy atoms.", "The remaining notes are on the crystal's structure and ground state.", "The gap in r²SCAN+rVV10 is typically 20 to 30% too narrow, by our tests."], "caution": "Some of these results are doubtful; see the notes after them.", "structure": {"cell": {"a": 6.567, "b": 7.854, "c": 8.141, "alpha": 79.14, "beta": 82.37, "gamma": 85.77}, "sites": [["Pb", "2i", 0.0583, 0.0881, 0.2128], ["H", "2i", 0.1621, 0.5801, 0.6995], ["H", "2i", 0.2514, 0.5712, 0.9398], ["H", "2i", 0.2617, 0.7234, 0.0425], ["H", "2i", 0.3545, 0.0674, 0.608], ["H", "2i", 0.3665, 0.4967, 0.1978], ["H", "2i", 0.4684, 0.7807, 0.8095], ["C", "2i", 0.2161, 0.7471, 0.3795], ["C", "2i", 0.2133, 0.2486, 0.8586], ["C", "2i", 0.219, 0.493, 0.6139], ["C", "2i", 0.2505, 0.3164, 0.6742], ["C", "2i", 0.2575, 0.5585, 0.4426], ["C", "2i", 0.3212, 0.2041, 0.563], ["C", "2i", 0.331, 0.4472, 0.3312], ["C", "2i", 0.3637, 0.2707, 0.3918], ["O", "2i", 0.1579, 0.8471, 0.4814], ["O", "2i", 0.1779, 0.0874, 0.9077], ["O", "2i", 0.2162, 0.348, 0.9622], ["O", "2i", 0.2365, 0.802, 0.2202], ["O", "2i", 0.2701, 0.6963, 0.928], ["O", "2i", 0.4337, 0.1587, 0.2851]], "relaxed_in": "r²SCAN+rVV10", "starting_structure": "a measured one from the Crystallography Open Database"}, "values": {"conductivity_W_per_m_K": null}, "ground_state": {"method": "r²SCAN+rVV10", "program": "dft", "energy_above_hull_meV_per_atom": 140, "magnetic_order": "none"}, "notes_on_the_results": {"notes": ["The conductivity isn't settled, since much of the heat would pass by tunnelling between modes, which this method overestimates in a crystal of weakly bound layers, chains or molecules.", "The solution itself came to 1.43 W/(m K), as a mean over directions. That and the figures below may be far off, and count as no values. The force constants were fitted to the forces in 142 randomly displaced supercells, with Born charges found by perturbation theory with r²SCAN.", "By direction, the solution came to 0.73 W/(m K) along a, 1.63 along b and 1.82 along c, and its principal values are 0.72, 1.60 and 1.98. The lowest lies 7° from a. The lowest isn't settled, since much of it is tunnelling between modes, which this method overestimates across weakly bound layers or chains.", "The heat capacity is 1.91 MJ/(m³ K). In displacements as large as classical thermal motion's, the cubic forces are 13% of the harmonic ones. The strongest bonds set that figure, which says little of a loosely held atom. Over all the modes, most of which carry little heat, the phonons' widths are on average 7.7% of their frequencies, and would be 3.0% without four-phonon scattering. Four-phonon collisions make 16% of the scattering of those that carry the heat.", "Half of the heat is carried by phonons below 30 cm⁻¹, and nine tenths below 94, in a spectrum that reaches 3381 and whose widest gap runs from 1664 to 2966. Half is carried by free paths of over 21 nm, in modes that hold 0.45% of the heat capacity. Half is carried by phonons that are faster than 1.9 km/s, and half by those that live longer than 9.0 ps. These medians follow whichever modes still carry the heat, so more scattering can raise them.", "By frequency, in steps of 20 cm⁻¹ from zero, the shares of the heat are 21, 40, 25, 3, 2, 2, 1, 1, 1 and 1%, with 4% above 200. By branch, counted from the lowest at each wavevector, the first 6 carry 30, 32, 20, 3, 3 and 1%, and the other 120 together 12%.", "These are the 8 modes with the largest shares of the heat on this mesh of 125 wavevectors, each with its number of equivalent wavevectors, its frequency, speed and lifetime, and their joint share: branch 1 at q = (1/5, 0, 0), ×2, 17 cm⁻¹, 3.0 km/s, 20 ps, 7.3%; branch 2 at q = (1/5, 0, 0), ×2, 20 cm⁻¹, 2.2 km/s, 31 ps, 6.6%; branch 2 at q = (0, 1/5, 0), ×2, 23 cm⁻¹, 2.5 km/s, 22 ps, 4.6%; branch 3 at q = (1/5, 0, 1/5), ×2, 41 cm⁻¹, 3.8 km/s, 8.0 ps, 4.0%; branch 1 at q = (0, 1/5, 0), ×2, 15 cm⁻¹, 1.8 km/s, 36 ps, 4.0%; branch 3 at q = (0, 1/5, 0), ×2, 44 cm⁻¹, 4.1 km/s, 6.3 ps, 3.5%; branch 2 at q = (0, 0, 1/5), ×2, 24 cm⁻¹, 2.8 km/s, 12 ps, 2.9%; branch 3 at q = (1/5, 0, 0), ×2, 29 cm⁻¹, 2.4 km/s, 12 ps, 2.8%. The modes nearest Γ also stand for the longer waves that the mesh misses, so their shares, and those of the lowest frequencies, depend on the mesh. The four-phonon rates are sampled at random, so the lifetime and share of a mode that is scattered mostly that way can be far off.", "It would be 15% higher without four-phonon scattering, the same with one isotope of each element, and the same by relaxation times, which treat every collision as resisting the flow. Tunnelling between modes gives 42% of it, or 0.60 W/(m K), which is left out of the shares of the heat above. Our own correction for the longest sound waves, which phono3py's mesh samples poorly, gives 15% of the conductivity. In grains of 100 nm, whose walls scatter every phonon, it is 1.24 W/(m K), or 87% as much. That includes 0.60 W/(m K) of tunnelling, which was calculated again with the walls' scattering added to the modes' widths. Of the heat in those grains, tunnelling aside, half is carried below 37 cm⁻¹ and nine tenths below 119, and the lowest three branches carry 77%. Tunnelling isn't calculated again for the mean values without four-phonon scattering and with one isotope of each element, but is held at 0.60 W/(m K).", "By the fitted force constants, the lowest optical mode at Γ is 47 cm⁻¹, moving the atoms mostly along a, with 85% of its kinetic energy on Pb; and the lowest mode of the waves that double the cell, at q = (0, 0, 1/2), is 26 cm⁻¹, moving the atoms mostly along a, with 68% of its kinetic energy on Pb and 22% on O. Under 40 cm⁻¹ the fit can be off by tens of cm⁻¹, and can hide a weak instability. A mode can be low because its atoms are heavy, so these shares needn't show which atom is held most loosely.", "At 300 K its phonons are strongly damped. Heat then also shifts their frequencies, which is left out, and can change the value by a third or more. The widths and the four-phonon share may be too high, and the conductivity too low, since the crystal has stiff bonds, with phonons up to 3381 cm⁻¹, and where such bonds swing, as in a molecular ion, this method can overstate four-phonon scattering. Hydrogen's zero-point motion is large, and its effect on the force constants is left out. In our test, r²SCAN gave LiH 1.5 times its measured conductivity, and NaH 3 times a pressed pellet's.", "A separate calculation of its harmonic spectrum, by frozen waves, found no imaginary mode at its own wavevectors.", "The remaining notes are on the crystal's structure and ground state.", "Its volume ends 6% smaller than in the measured structure from which it began. The calculation leaves out thermal and zero-point expansion."]}, "run_times": {"this_property": ["Drawing of randomly displaced supercells: 15 s on 4 vCPUs (Intel Xeon).", "r²SCAN+rVV10 single point, 146 runs: from 5 s (126 atoms, 2 k-points) to 78 s (210 atoms, 2×2×2 k-mesh) on 16 vCPUs, summing to 34 min.", "r²SCAN DFPT permittivity and Born charges with their ground state (42 atoms, 30 k-points, further k-points of its own for the field's response): 16 s on 16 vCPUs (AMD EPYC).", "phono3py and FourPhonon, phonon Boltzmann transport with three-phonon scattering and randomly sampled four-phonon processes, after a fit of force constants to given forces (42 atoms, 125 three-phonon q-points): 82 min on 16 vCPUs (AMD EPYC).", "Together these used 31 vCPU-hours."]}}